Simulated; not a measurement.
{"formula": "KHC4O4Cl2", "space_group": "P1", "property": "piezoelectric response", "method": {"name": "r²SCAN, from the Berry phases and stresses of strained cells, the Born charges and the vibrations at Γ, at 0 K", "program": "dft", "known_error": "In our tests of r²SCAN on three crystals like wurtzite, d₃₃ was 2 to 20% from the measured one, and a soft crystal's coefficients, or those whose electrons' and atoms' parts largely cancel, can be much further off."}, "notes": ["The H nuclei's zero-point motion is left out, and can change the response greatly where a hydrogen bond is short or a group of atoms turns easily.", "The coefficients are the independent ones of one domain, in Voigt's notation, with x along a and y in the plane of a and b. e is for a held strain, and d for a free crystal. Both change sign in the inverted crystal.", "The remaining notes are on the crystal's structure and ground state.", "The gap in r²SCAN is typically 20 to 30% too narrow, by our tests."], "caution": "Some of these results are doubtful; see the notes after them.", "values": {"largest_longitudinal_e_C_per_m2": 0.32, "largest_longitudinal_d_pC_per_N": 12.5, "largest_shear_d_pC_per_N": 16.0, "size_of_hydrostatic_d_pC_per_N": 9.1, "largest_longitudinal_g_mV_m_per_N": 209, "largest_thickness_coupling_k2_percent": 5.6, "largest_shear_thickness_coupling_k2_percent": 2.3, "largest_clamped_film_e31f_C_per_m2": 0.18, "largest_harvesting_figure_GPa": 0.58, "e_C_per_m2": {"e11": 0.04, "e12": 0.01, "e13": 0.01, "e14": 0.0, "e15": -0.11, "e16": 0.0, "e21": 0.04, "e22": 0.03, "e23": 0.07, "e24": -0.01, "e25": -0.02, "e26": 0.03, "e31": -0.15, "e32": -0.15, "e33": -0.32, "e34": -0.05, "e35": 0.0, "e36": -0.03}, "d_pC_per_N": {"d11": -0.4, "d12": -0.8, "d13": 0.8, "d14": -1.6, "d15": -7.8, "d16": -1.2, "d21": -1.1, "d22": -0.5, "d23": 3.2, "d24": 0.2, "d25": -1.8, "d26": 3.2, "d31": 3.7, "d32": -0.2, "d33": -12.4, "d34": -5.9, "d35": -0.6, "d36": -6.2}}, "structure": {"cell": {"a": 5.086, "b": 7.863, "c": 8.936, "alpha": 81.29, "beta": 84.57, "gamma": 89.57}, "sites": [["K", "1a", 0, 0, 0], ["K", "1a", 0.3991, 0.3066, 0.7583], ["H", "1a", 0.2245, 0.6564, 0.8742], ["H", "1a", 0.6985, 0.1508, 0.3627], ["C", "1a", 0.5009, 0.387, 0.1943], ["C", "1a", 0.5196, 0.7957, 0.7498], ["C", "1a", 0.5527, 0.2074, 0.1601], ["C", "1a", 0.6453, 0.5259, 0.1319], ["C", "1a", 0.756, 0.7854, 0.6394], ["C", "1a", 0.8463, 0.1087, 0.6036], ["C", "1a", 0.8855, 0.5167, 0.0202], ["C", "1a", 0.8986, 0.9252, 0.5756], ["O", "1a", 0.4034, 0.6479, 0.7989], ["O", "1a", 0.4471, 0.9336, 0.7876], ["O", "1a", 0.4712, 0.1573, 0.05], ["O", "1a", 0.6738, 0.1043, 0.2592], ["O", "1a", 0.7247, 0.2031, 0.5053], ["O", "1a", 0.9336, 0.1563, 0.7153], ["O", "1a", 0.9537, 0.3736, 0.9892], ["O", "1a", 0.9973, 0.6607, 0.9678], ["Cl", "1a", 0.1684, 0.9119, 0.4482], ["Cl", "1a", 0.2301, 0.3946, 0.3223], ["Cl", "1a", 0.5629, 0.7249, 0.1795], ["Cl", "1a", 0.8376, 0.5851, 0.5934]], "relaxed_in": "r²SCAN", "starting_structure": "a measured one from the Crystallography Open Database"}, "ground_state": {"method": "r²SCAN", "program": "dft", "energy_above_hull_meV_per_atom": 246, "magnetic_order": "none"}, "notes_on_the_results": {"notes": ["Elastic constants, with the atoms free and no field: C₁₁ = 24.5, C₁₂ = 17.1, C₁₃ = 18.7, C₂₂ = 44.3, C₂₃ = 14.3, C₃₃ = 29.3, C₄₄ = 10.1, C₅₅ = 15.0 and C₆₆ = 9.8 GPa, among others.", "The longitudinal e is largest in size along (x, y, z) = (−0.03, 0.00, 1.00), at −0.32 C/m². Of that, −0.01 comes from the electrons with the atoms held, and −0.31 from the atoms' shifts.", "A plate's most nearly longitudinal thickness vibration has a coupling k² of up to 5.6%, with the plate's normal along (x, y, z) = (0.10, 0.00, 0.99). Along it, the static permittivity with the cell held is 6.6, and the stiffness against stretching is 29 GPa. A shear thickness vibration's k² is up to 2.3%, with the normal along (x, y, z) = (−0.18, −0.51, 0.84). Its motion is along (x, y, z) = (0.25, 0.60, 0.76), with an e of 0.14 C/m² in size and a stiffness at zero field of 11.9 GPa. The static permittivity along that normal is 7.3.", "In a film that its substrate holds in the plane, the transverse coefficient e₃₁,f, which is the charge on its faces for a stretch in the plane, is up to 0.18 C/m² in size, with the film's normal along (x, y, z) = (0.00, −0.84, 0.54). With that normal, e₃₁,f is −0.18 C/m² for a stretch along (x, y, z) = (−0.11, 0.54, 0.83), against −0.04 for one across that. Of the −0.18, 0.00 comes from the electrons with the atoms held, and −0.18 from the atoms' shifts, to which the vibration at 1233 cm⁻¹ (36% C, 32% O and 32% H, by kinetic energy) gives −0.10. The harvesting figure e₃₁,f²/ε is up to 0.58 GPa, with the normal along (x, y, z) = (0.11, −0.85, 0.52), where e₃₁,f is 0.17 C/m² in size and the film's relative permittivity is 6.0.", "In size, the largest longitudinal d is 12.5 pC/N, along (x, y, z) = (0.00, 0.07, 1.00). The largest voltage coefficient g of a plate with electrodes on its faces, which is d over the free crystal's permittivity, both along its normal, is 209 mV m/N, along (x, y, z) = (0.17, 0.24, 0.96). The largest shear coefficient of any cut is 16.0 pC/N in size, with the field along (x, y, z) = (0.40, −0.39, 0.83), and the shear in a plane that contains the field. The hydrostatic coefficient, which is the polarisation that an equal pressure on all sides gives, is 9.1 pC/N in size.", "Without the outer atoms of its molecular groups or complex anions, the crystal is within 0.2 Å of having an inversion centre. So the effect rests on the orientation that those have here."]}, "run_times": {"this_property": ["r²SCAN DFPT Γ-point phonons, permittivity and Born charges with their ground state (24 atoms, 30 k-points, further k-points of its own for the field's response): 85 s on 16 vCPUs (AMD EPYC).", "r²SCAN single point with Berry-phase polarisation, 13 runs (24 atoms, 60 k-points): 9 to 16 s each on 16 vCPUs (AMD EPYC), summing to 2.6 min.", "Together these used 65 vCPU-minutes."]}}